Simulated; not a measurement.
{"film": "Ru", "face": "Ru(0001)", "precursor": "Ru(chd)(CO)3", "co_reactants": ["HCOOH"], "abbreviations": {"chd": "1,3-cyclohexadiene, C6H8", "C6H6": "benzene, C6H6"}, "about": "A calculated cycle of thermal atomic layer deposition (ALD), in growth on one face of the film itself, so it says nothing of nucleation on another material. Its values are calculated, and use a measurement only where they say so. The precursor and the process may never have been tried, and volatility wasn't calculated. * marks an adsorbed species, (g) a gas and (s) a solid. Formulas show which atoms are joined, and no multiple bonds.", "caveat": "In rev-vdW-DF2's tests of this slab with Cl, CO and an adatom, a finer k-mesh than the energies' moved an energy of adsorption by up to 0.01 eV (0.5%), a wider cell (where the site was the same) by 0.01 eV (0.6%), and more held layers by 0.07 eV (3.3%), where the percentages are of those energies' mean size.", "series": ["Thermal ALD on Ru(0001) with HCOOH, in which the metal's precursor changes", "Thermal ALD on Ru(0001) from Ru(chd)(CO)3, in which the co-reactant changes", "Thermal ALD from Ru(chd)(CO)3 and HCOOH, in which the film or its face changes"], "conditions": "Ru(chd)(CO)3 at 10 Pa for 2 s, then HCOOH at 100 Pa for 10 s, each followed by 5 s in vacuum.", "method": {"slab": "The slab was cut from the crystal at rev-vdW-DF2's lattice (a = 2.711, c = 4.276 Å), and is 6.4 Å thick, with its lowest 50% of atoms held.", "dft": "Plane-wave PAW DFT in our DFT code. Each adsorbed fragment and each step was calculated alone on a slab about 11 to 14 Å wide. Learned potentials proposed poses and paths, and rev-vdW-DF2 gave the structures and the adsorbates' harmonic vibrations. r²SCAN+rVV10, optB88-vdW and RPBE are single points on those. optB88-vdW is close kin to rev-vdW-DF2, so their agreement shows little. RPBE has no dispersion, and can leave a molecule unbound on those structures, which acts as a false barrier to its landing, so its kinetics means little for bulky precursors.", "network": "The steps were listed by rule: the loss of each ligand, the scissions of small fragments, chosen transfers of H and of ligands, and the ways to volatile products. A step outside that list may be faster. A metal complex or silane that any of our cycles doses is taken only in the pose in which it lands, even where a step makes it on the face. Some have a form that is lower by 0.2 to about 2 eV, so such a step can be far too slow. A larger ligand breaks down only by the one or two routes that a rough search with the learned potential PET-MAD found easiest, and takes H in one order. That choice matters: for one Ru precursor, adding other cycles' carbon fragments cut the growth 7 to 600 times, and the precursor's own deposition thousands of times.", "rates": "Harmonic transition-state theory, on the adsorbates' own modes less a saddle's lowest, with those under 50 cm⁻¹ raised to that, and ideal gases with their full entropy. There's no tunnelling, and equivalent paths count once. Diffusion and a molecule's landing in its adsorbed state are assumed to have no barrier. An atom joins or leaves a solid, with no barrier, as a bare adatom. On a flat face a lone one usually lies well above the solid, so the last ligand may leave more easily at a real step or island. A metal atom can also do so with one of the face's O, as at a kink, and in a further run with one halogen. Either can give etching, which may or may not be real. Where DFT's layers of a compound film's own elements, or of Al or Zn, gather into islands, atoms also pass straight between those and the solids, which can speed etching as well as growth, though a step's values are a lone adatom's. Other atoms first have to leave theirs.", "simulation": "Our own mean-field rate equations, with 15 sites a nm² and nothing fitted to measurements, ran from the clean face for up to 100 cycles. Residues can go on building up for thousands, so even a growth that isn't marked as still changing may later fall, or stop. By-products never return, one with a metal, Si or B but no C or H leaves no faster than its vapour pressure in that functional allows (where it isn't also a reactant, and the calculated solids and 100 Pa of O2 can make it up; RPBE's is often many powers of ten above the others', and can give false etching), and the face keeps its structure. In a cycle, residues stay on top and block the face, and a solid that their chemical potentials favour is only noted. The precursor was also run by itself, on the steps that all its cycles on this face share, and once more with its metal's carbides, nitrides, oxides and phosphides free to grow and one atomic layer of the film within reach. Any carbon of its own can also become graphite, with no barrier, in a third such run, and in no other. In those three its own O, and its N except on a nitride, are crowded as its other fragments are. No other solid has a surface of its own, so the model can miss the growth of an oxide that ends a real window. The cycles ended sooner only where they repeated exactly, or were very slow to integrate. Any others are marked as still changing if their deposit varied by over 5% plus 0.005 atoms a nm² in the last 30, unless they swing. A swing's mean can depend on the time steps. Bare foreign adatoms that are under 1e-20 a site name no solid, unless the face also holds islands of them, or bare carbon chains.", "crowding": "A fragment's binding weakens as in DFT's layers of it, or of one with the same two or more atoms other than H, and steeply beyond the densest, which a small cell can make too sharp for a large ligand. Any other, and NH3, is raised by the layer's spreading pressure times its van der Waals footprint, and if it's volatile by at most its binding. Any attraction in DFT's layers is left out, unless single atoms gather into islands. A gas with a calculated vapour pressure counts as volatile above 1e-4 Pa, a sharp switch that can itself start or stop the growth. Only this cycle's own layers lend their curves, so another cycle on this face may crowd the same fragment differently. A molecule that may lie on top of the layer takes almost no room, so one that evaporates slowly can pile up past a layer. A metal complex's saddle is raised as its reactants are, and any other by the mean of its two sides. There are no hydrogen bonds between unlike species, so NH3 and H2O are hindered too much. In 5678 of our rev-vdW-DF2 calculations of a fragment or a saddle in a layer of another, made after this rule was chosen, the mean rise was 0.52 eV, and 0.80 eV by this rule, whose mean error was 0.50 eV (77% of the rises' mean size). 40% of those layers were of O, CO, Cl or F, and 75% on pure metals. A full layer can jam, since a step's products need their whole size in it, which can give a false lack of growth. Growth can be very sensitive to those sizes: making one residue 7% smaller cut one cycle's a hundredfold, and giving fragments that differ only in H their own sizes, in place of one, moved some onsets by over 200 K, in several functionals alike. The model also assumes that H crowds only H, that bare metal atoms crowd only each other, that a co-reactant's own O, N, halogen, Si, B, Al or Zn species crowd only each other (but for O beside a halide or oxide precursor), and that all the rest crowd each other. In DFT's layers those groups do crowd each other. The assumption stands in for a real layer's defects and for reactions on top of it, so the groups' amounts can add up to more than a real face holds. One further run has a single group. Where a layer was calculated in two cells, and its lone fragment binds more strongly in the wider one than in the narrower, that gain is left out, as is any smaller repulsion."}, "checks_against_measurements": ["This model missed our pass mark against published processes (70% of each outcome right, and temperatures within 50 K, better than guessing their median and 75% in order). So did an earlier version, whose cases guided its changes. It ran at its own doses, on flat faces, and is fitted to no case, but wasn't built blind to any. Growth counted, self-limited or not, at any temperature that the paper tried, unless one foreign solid stayed favoured. The figures are rev-vdW-DF2's. Its new cases are too few for a pass. Of 6 processes that grew the metal, it grew it in 3, but all of those are just old cases with one more dose. In 6 that grew an oxide or a nitride, it grew no metal, but nothing else either. For 7 precursors, its temperatures of decomposition were a mean 219 K from the published ones (42% of the absolute temperature; +162 K with its sign), or 120 K (23%; +40 K) if their carbon can become graphite, against 85 K for guessing their median. Many of the published ones are only upper bounds, and one is disputed. On the old cases, which are no test of the changes, it grew the metal in 19 of the 24 that did (RPBE in 4, and rev-vdW-DF2 in 2 if every adsorbate crowds every other), and wrongly in 3 of the 11 that didn't. It was off by 78 K (16%; +58 K) in 18 lowest reported temperatures of growth, against 47 K for guessing, and by 267 K (50%; +255 K) in 8 of decomposition, or 126 K (24%; +37 K) with graphite, against 86 K. Temperatures outside 50 to 650 °C count as those ends, and without graphite 9 of the 15 precursors didn't decompose below 650 °C. Most of the processes that grew the metal burn the ligands of Ru, Rh or Ir, and none confirms the model's growth from a chloride, or of a silicide or an aluminide.", "Against the tabulated enthalpies of 26 whole reactions of 12 precursors (halides, carbonyls and RuO₄), for each molecule of precursor, the mean absolute error was 1.57 eV (47% of the mean size) in rev-vdW-DF2, 1.59 (47%) in r²SCAN+rVV10, 1.94 (57%) in optB88-vdW and 1.76 (52%) in RPBE. Every one was too far uphill in every method, so the methods' spread doesn't show this error. VASP repeated three of them in all but RPBE, and was a further 0.05 to 0.36 eV uphill (2% to 13% of the error). In rev-vdW-DF2, 93 differences between them of over 0.3 eV (5.1 on average) were 15% off, and 95% had the right sign. So rev-vdW-DF2 missed our pass mark (0.5 eV and 15%). For 3 that burn two precursors' ligands, the mean absolute error was 5.53 eV (8.9% of the mean size) in rev-vdW-DF2, 4.46 (7.1%) in r²SCAN+rVV10, 5.67 (9.1%) in optB88-vdW and 4.88 (7.8%) in RPBE. So rev-vdW-DF2 missed our pass mark (the same).", "Against 15 barriers of small molecules on Ru, Rh, Ir and NiAl, derived from measurements (three are those of functionals that match molecular beams, one of them RPBE), the mean absolute error was 0.41 eV (46% of the mean size) in rev-vdW-DF2, 0.50 (55%) in r²SCAN+rVV10, 0.35 (39%) in optB88-vdW and 0.16 (18%) in RPBE. On average rev-vdW-DF2 put the 7 from the gas 0.56 eV (77%) too low, the 5 splittings on the surface 0.29 eV (31%) too low and the 3 recombinations 0.28 eV (22%) too high. In rev-vdW-DF2, 29 differences between them of over 0.2 eV (0.87 on average) were 58% off, and 86% had the right sign. So rev-vdW-DF2 missed our pass mark (0.2 eV and 25%, with differences under 50% off and 85% right in sign). RPBE met it. Trends between faces are barely tested. No measured case had a halogen, a precursor or a large ligand, or was on Mo or a silicide.", "Against 9 binding energies of H, O and small molecules on Ru, Rh and Ir, derived from measurements, the mean absolute error was 0.33 eV (29% of the mean size) in rev-vdW-DF2, 0.49 (43%) in r²SCAN+rVV10, 0.33 (29%) in optB88-vdW and 0.29 (25%) in RPBE. In rev-vdW-DF2, all of them were too strong. RPBE's error is mostly that of NH₃ and two alkanes, which it binds too weakly or not at all. In rev-vdW-DF2, 7 differences between them of over 0.2 eV (0.61 on average) were 25% off, and 100% had the right sign. So rev-vdW-DF2 missed our pass mark (0.2 eV and 25%, with differences under 50% off and 85% right in sign). Trends between faces are barely tested. No measured case had a halogen, a precursor or a large ligand, or was on Mo or a compound."], "this_network": {"fragments": 72, "steps": {"with a saddle": 98, "with no saddle on their lowest proposed path": 2, "with an estimated top": 3}, "layers": 12}, "how_steps_are_given": "Each functional's list is the reaction energy and the barrier (electronic, in eV), and log10 of the rate constant per second at 200, 300 and 400 °C. All are for the bare face, and count from reactants that lie apart, so crowding changes them. A rate is the constant times each reactant's coverage, and a landing's is for one site at its dose's pressure. The bonds and the prefactor are rev-vdW-DF2's, and the prefactor goes with the electronic barrier at 300 °C. The lists of fastest steps rank only scissions, chosen transfers and desorption, and not additions or most other reverse steps, which may be faster.", "cycle": {"simulation": "rev-vdW-DF2's at 100 °C", "outcome": "unlimited growth, with solid C favoured", "its last cycle's balance for each Ru atom, to two figures, without traces but with side reactions, which an endless supply of gas can make huge": "Ru(chd)(CO)3(g) + 87 HCOOH(g) → Ru(s) + C6H6(g) + 82 CO2(g) + 8.6 CO(g) + 83 H2(g) + 5.6 H2O(g)", "doubt": "For its gases to leave at 100 °C, the model's crowding has to weaken their binding: C6H6's by at least 1.2 eV. On a real face they may stay, or react in another way.", "route": "One closed route along that cycle's net flows, for one unit of Ru. Others run beside it, so its net reaction needn't be the balance. On balance this route takes up no HCOOH.", "net": {"reaction": "Ru(chd)(CO)3(g) → Ru(s) + C6H6(g) + 3 CO(g) + H2(g)", "electronic energy, and free energy at 200, 300 and 400 °C with each gas at 1 bar, in eV": {"rev-vdW-DF2": [2.6, -0.44, -0.99, -1.54], "r²SCAN+rVV10": [2.89, -0.15, -0.7, -1.25], "optB88-vdW": [2.48, -0.57, -1.12, -1.66], "RPBE": [2.16, -0.88, -1.43, -1.98]}, "agreement": "The functionals agree on the sign at 300 °C, where they differ by up to 0.73 eV, or 69% of its mean size.", "by_other_methods": {"about": "Enthalpy at 298 K, partly from measurement. The gases and the solid's free atoms are in each method, in Gaussians, with rev-vdW-DF2's vibrations. The atoms condense by their elements' measured enthalpies of sublimation (CRC Handbook, 2000), and a compound forms from its elements in rev-vdW-DF2. It has no spin–orbit coupling, whose lowering of a heavy atom would put deposition further downhill. No rate or simulation uses it. Against the tabulated enthalpies of 12 reductions of gaseous halides and oxides by H₂, the mean absolute error was 0.46 eV (20% of the mean size) in ωB97M-V, 0.55 (23%) in ωB97M(2) and 0.35 (15%) in CCSD(T). So ωB97M-V missed our pass mark (0.5 eV and 15%). On the 26 reactions by which the slabs' methods were checked, the mean absolute error was 0.72 eV (21% of the mean size) in ωB97M-V, 0.85 (25%) in ωB97M(2) and 0.32 (9.4%) in CCSD(T). On the 3 that burn ligands, the mean absolute error was 1.68 eV (2.7% of the mean size) in ωB97M-V, 1.68 (2.7%) in ωB97M(2) and 0.32 (2.1%) in CCSD(T) (on the 1 that gave a value). No scored case had Rh or Ir.", "enthalpy_at_25_°C_eV": {"CCSD(T)": 1.58, "ωB97M-V": 1.03, "ωB97M(2)": 2.01}}}, "doses": [{"dose": "Ru(chd)(CO)3", "sum": "Ru(chd)(CO)3(g) → Ru(s) + C6H6(g) + 3 CO(g) + 2 H*", "steps": [{"step": "Ru(chd)(CO)3(g) → Ru(chd)(CO)3*", "rev-vdW-DF2": [-3.74, 0.0, 3.7, 3.7, 3.6], "r²SCAN+rVV10": [-4.39, 0.0, 3.7, 3.7, 3.6], "optB88-vdW": [-3.45, 0.0, 3.7, 3.7, 3.6], "RPBE": [-1.2, 0.0, 3.7, 3.7, 3.6]}, {"step": "Ru(chd)(CO)3* → Ru(cyclo[CH2CHCHCHCHCH])(CO)3* + H*", "rev-vdW-DF2": [-0.33, 0.54, 10.2, 10.9, 11.4], "r²SCAN+rVV10": [-0.39, 0.52, 10.5, 11.1, 11.6], "optB88-vdW": [-0.27, 0.59, 9.7, 10.5, 11.0], "RPBE": [0.07, 0.92, 6.2, 7.6, 8.6], "bonds_at_the_saddle": "C–H 1.42 Å", "log10_prefactor": 15.7}, {"step": "Ru(cyclo[CH2CHCHCHCHCH])(CO)3* → Ru(CO)3* + cyclo[CH2CHCHCHCHCH]*", "rev-vdW-DF2": [-1.02, 0.12, 12.1, 12.3, 12.5], "r²SCAN+rVV10": [-1.06, 0.16, 11.7, 12.0, 12.2], "optB88-vdW": [-1.04, 0.0, 13.0, 13.1, 13.1], "RPBE": [-1.02, 0.01, 13.0, 13.1, 13.1], "bonds_at_the_saddle": "Ru–C 2.49 Å", "log10_prefactor": 13.4}, {"step": "cyclo[CH2CHCHCHCHCH]* → C6H6* + H*", "rev-vdW-DF2": [-0.62, 0.47, 9.4, 10.1, 10.6], "r²SCAN+rVV10": [-0.7, 0.51, 9.0, 9.8, 10.3], "optB88-vdW": [-0.53, 0.53, 8.7, 9.5, 10.1], "RPBE": [-0.48, 0.55, 8.5, 9.4, 10.0], "bonds_at_the_saddle": "C–H 1.60 Å", "log10_prefactor": 14.2}, {"step": "C6H6* → C6H6(g)", "rev-vdW-DF2": [2.45, 2.45, -9.6, -5.1, -1.9], "r²SCAN+rVV10": [2.83, 2.83, -13.7, -8.5, -4.8], "optB88-vdW": [2.2, 2.2, -7.0, -2.9, -0.1], "RPBE": [0.64, 0.64, 9.6, 10.8, 11.6], "log10_prefactor": 16.4}, {"step": "Ru(CO)3* → Ru(CO)2* + CO*", "note": "Its top isn't a converged saddle, but is held where a learned potential's was.", "rev-vdW-DF2": [-0.11, 0.21, 11.0, 11.3, 11.6], "r²SCAN+rVV10": [-0.18, 0.24, 10.7, 11.1, 11.4], "optB88-vdW": [-0.08, 0.23, 10.8, 11.2, 11.5], "RPBE": [-0.05, 0.26, 10.4, 10.9, 11.2], "log10_prefactor": 13.2}, {"step": "Ru(CO)2* → Ru(CO)* + CO*", "rev-vdW-DF2": [0.18, 0.41, 9.1, 9.9, 10.5], "r²SCAN+rVV10": [0.25, 0.51, 8.0, 9.0, 9.7], "optB88-vdW": [0.07, 0.33, 10.0, 10.6, 11.1], "RPBE": [-0.23, 0.13, 12.1, 12.4, 12.6], "bonds_at_the_saddle": "Ru–O 3.27 Å", "log10_prefactor": 13.5}, {"step": "Ru(CO)* → Ru* + CO*", "rev-vdW-DF2": [-0.19, 0.27, 10.0, 10.5, 10.9], "r²SCAN+rVV10": [-0.21, 0.27, 9.9, 10.5, 10.8], "optB88-vdW": [-0.22, 0.26, 10.1, 10.5, 10.9], "RPBE": [-0.22, 0.31, 9.6, 10.2, 10.6], "bonds_at_the_saddle": "Ru–C 2.84 Å", "log10_prefactor": 12.9}, {"step": "CO* → CO(g)", "times": "3", "rev-vdW-DF2": [2.03, 2.03, -5.3, -1.7, 0.8], "r²SCAN+rVV10": [2.22, 2.22, -7.3, -3.4, -0.6], "optB88-vdW": [1.99, 1.99, -4.8, -1.3, 1.1], "RPBE": [1.65, 1.65, -1.2, 1.7, 3.7], "log10_prefactor": 16.2}, {"step": "Ru* → Ru(s)", "reaction_energy_eV": {"rev-vdW-DF2": -1.34, "r²SCAN+rVV10": -1.37, "optB88-vdW": -1.26, "RPBE": -1.24}}]}, {"dose": "HCOOH", "sum": "2 H* → H2(g)", "steps": [{"step": "2 H* → H2*, with no saddle by assumption", "note": "Many starts of H2* fell apart as they relaxed on the learned potential PET-MAD, so the simulation lets it split and rejoin with no saddle, beside any path that has one. DFT didn't test that.", "reaction_energy_eV": {"rev-vdW-DF2": 0.71, "r²SCAN+rVV10": 0.77, "optB88-vdW": 0.67, "RPBE": 0.66}}, {"step": "H2* → H2(g)", "rev-vdW-DF2": [0.52, 0.52, 9.1, 9.9, 10.5], "r²SCAN+rVV10": [0.69, 0.69, 7.3, 8.5, 9.3], "optB88-vdW": [0.44, 0.44, 9.9, 10.6, 11.1], "RPBE": [0.28, 0.28, 11.6, 12.0, 12.3], "log10_prefactor": 14.5}]}]}, "competing_reactions": {"fastest_steps_of_each_reactant_and_ligand": {"Ru(chd)(CO)3*": [{"step": "Ru(chd)(CO)3* → Ru(chd)(CO)2* + CO*", "rev-vdW-DF2": [-0.52, 0.2, 11.0, 11.4, 11.7], "r²SCAN+rVV10": [-0.49, 0.23, 10.7, 11.2, 11.5], "optB88-vdW": [-0.64, 0.11, 12.0, 12.2, 12.4], "RPBE": [-0.77, 0.14, 11.6, 11.9, 12.1], "bonds_at_the_saddle": "Ru–C 2.72 Å", "log10_prefactor": 13.2}, {"step": "Ru(chd)(CO)3* → Ru(cyclo[CH2CHCHCHCHCH])(CO)3* + H*", "values": "as above"}, {"step": "Ru(chd)(CO)3* → Ru(CO)3* + chd*", "note": "Its top isn't a converged saddle, but is held where a learned potential's was.", "rev-vdW-DF2": [-0.57, 1.55, -2.1, 0.7, 2.6], "r²SCAN+rVV10": [-0.62, 1.54, -2.0, 0.8, 2.7], "optB88-vdW": [-0.6, 1.49, -1.4, 1.2, 3.1], "RPBE": [-0.31, 1.98, -6.7, -3.1, -0.6], "log10_prefactor": 14.3}, {"step": "Ru(chd)(CO)3* → Ru(chd)(CO)3(g)", "rev-vdW-DF2": [3.74, 3.74, -19.1, -12.2, -7.3], "r²SCAN+rVV10": [4.39, 4.39, -26.0, -17.9, -12.2], "optB88-vdW": [3.45, 3.45, -16.0, -9.6, -5.2], "RPBE": [1.2, 1.2, 8.0, 10.2, 11.7], "log10_prefactor": 20.7}], "HCOOH*": [{"step": "HCOOH* → HCOO* + H*", "rev-vdW-DF2": [-1.07, 0.31, 11.7, 12.0, 12.2], "r²SCAN+rVV10": [-1.23, 0.32, 11.6, 11.9, 12.1], "optB88-vdW": [-1.06, 0.33, 11.6, 11.9, 12.1], "RPBE": [-0.86, 0.39, 10.9, 11.4, 11.7], "bonds_at_the_saddle": "O–H 1.45 Å", "log10_prefactor": 14.7}, {"step": "HCOOH* → COOH* + H*", "rev-vdW-DF2": [-0.73, 0.22, 10.9, 11.1, 11.2], "r²SCAN+rVV10": [-0.86, 0.06, 12.6, 12.6, 12.5], "optB88-vdW": [-0.64, 0.34, 9.6, 10.1, 10.4], "RPBE": [-0.55, 0.55, 7.4, 8.3, 8.8], "bonds_at_the_saddle": "C–H 1.35 Å", "log10_prefactor": 13.1}, {"step": "HCOOH* → HCO* + OH*", "rev-vdW-DF2": [-0.51, 0.26, 9.7, 10.1, 10.4], "r²SCAN+rVV10": [-0.65, 0.23, 10.1, 10.4, 10.7], "optB88-vdW": [-0.46, 0.25, 9.8, 10.2, 10.5], "RPBE": [-0.05, 0.57, 6.5, 7.4, 8.1], "bonds_at_the_saddle": "C–O 1.95 Å", "log10_prefactor": 12.4}, {"step": "HCOOH* → HCOOH(g)", "rev-vdW-DF2": [0.84, 0.84, 8.0, 9.4, 10.4], "r²SCAN+rVV10": [1.02, 1.02, 6.1, 7.8, 9.0], "optB88-vdW": [0.86, 0.86, 7.7, 9.2, 10.2], "RPBE": [0.19, 0.19, 13.0, 13.1, 13.1], "log10_prefactor": 16.8}], "chd*": [{"step": "chd* → cyclo[CH2CHCHCHCHCH]* + H*", "rev-vdW-DF2": [-0.78, 0.02, 13.0, 13.1, 13.1], "r²SCAN+rVV10": [-0.83, 0.02, 13.0, 13.1, 13.1], "optB88-vdW": [-0.72, 0.09, 13.0, 13.1, 13.1], "RPBE": [-0.64, 0.1, 12.9, 12.9, 13.0], "bonds_at_the_saddle": "C–H 1.39 Å", "log10_prefactor": 13.2}, {"step": "chd* → chd(g)", "rev-vdW-DF2": [2.48, 2.48, -8.4, -3.8, -0.6], "r²SCAN+rVV10": [2.89, 2.89, -12.8, -7.4, -3.7], "optB88-vdW": [2.29, 2.29, -6.4, -2.1, 0.8], "RPBE": [0.72, 0.72, 10.3, 11.7, 12.6], "log10_prefactor": 18.0}], "CO*": [{"step": "CO* → CO(g)", "values": "as above"}, {"step": "CO* → C* + O*", "rev-vdW-DF2": [-0.25, 2.03, -8.7, -5.1, -2.5], "r²SCAN+rVV10": [-0.44, 2.07, -9.1, -5.4, -2.8], "optB88-vdW": [-0.18, 2.13, -9.8, -5.9, -3.2], "RPBE": [0.21, 2.42, -12.9, -8.5, -5.4], "bonds_at_the_saddle": "C–O 1.77 Å", "log10_prefactor": 12.8}]}, "the_precursor_alone": {"about": "One dose and purge of the precursor on the clean face at 400 °C, in rev-vdW-DF2's simulation.", "gases_given_off_less_taken_up_per_nm2": {"CO(g)": 370000, "H2(g)": 120000, "Ru(chd)(CO)3(g)": -120000, "C6H6(g)": 120000, "chd(g)": 2.4}, "left_on_each_nm2": {"CCHC*": 0.75, "C2*": 0.13}, "one_of_its_routes": "Ru(chd)(CO)3(g) → Ru(s) + C6H6(g) + 3 CO(g) + H2(g)", "steps": [{"step": "Ru(chd)(CO)3(g) → Ru(chd)(CO)3*", "values": "as above"}, {"step": "Ru(chd)(CO)3* → Ru(cyclo[CH2CHCHCHCHCH])(CO)3* + H*", "values": "as above"}, {"step": "Ru(cyclo[CH2CHCHCHCHCH])(CO)3* → Ru(CO)3* + cyclo[CH2CHCHCHCHCH]*", "values": "as above"}, {"step": "cyclo[CH2CHCHCHCHCH]* → C6H6* + H*", "values": "as above"}, {"step": "C6H6* → C6H6(g)", "values": "as above"}, {"step": "Ru(CO)3* → Ru(CO)2* + CO*", "values": "as above"}, {"step": "Ru(CO)2* → Ru(CO)* + CO*", "values": "as above"}, {"step": "Ru(CO)* → Ru* + CO*", "values": "as above"}, {"step": "CO* → CO(g)", "times": "3", "values": "as above"}, {"step": "2 H* → H2*", "rev-vdW-DF2": [0.71, 0.75, 5.9, 7.5, 8.5], "r²SCAN+rVV10": [0.77, 0.79, 5.4, 7.0, 8.2], "optB88-vdW": [0.67, 0.72, 6.4, 7.9, 8.9], "RPBE": [0.66, 0.7, 6.5, 7.9, 9.0], "bonds_at_the_saddle": "H–H 1.18 Å", "log10_prefactor": 14.1}, {"step": "H2* → H2(g)", "values": "as above"}, {"step": "Ru* → Ru(s)", "values": "as above"}]}, "by_thermodynamics": {"about": "Each reactant's most favourable overall reaction by itself or with the film, whatever its rate, among the calculated solids and this network's gases, by rev-vdW-DF2's free energy at 300 °C.", "Ru(chd)(CO)3": {"reaction": "Ru(chd)(CO)3(g) → Ru(s) + 11/2 C(s) + 3/2 CO2(g) + 2 CH4(g)", "electronic energy, and free energy at 200, 300 and 400 °C with each gas at 1 bar, in eV": {"rev-vdW-DF2": [-3.62, -4.99, -5.26, -5.51], "r²SCAN+rVV10": [-3.72, -5.1, -5.36, -5.61], "optB88-vdW": [-3.59, -4.96, -5.23, -5.48], "RPBE": [-2.92, -4.29, -4.55, -4.81]}, "agreement": "The functionals agree on the sign at 300 °C, where they differ by up to 0.81 eV, or 16% of its mean size."}, "HCOOH": {"reaction": "HCOOH(g) → 3/4 CO2(g) + 1/4 CH4(g) + 1/2 H2O(g)", "electronic energy, and free energy at 200, 300 and 400 °C with each gas at 1 bar, in eV": {"rev-vdW-DF2": [-0.48, -0.78, -0.84, -0.9], "r²SCAN+rVV10": [-0.51, -0.81, -0.87, -0.93], "optB88-vdW": [-0.5, -0.8, -0.86, -0.92], "RPBE": [-0.62, -0.92, -0.98, -1.04]}, "agreement": "The functionals agree on the sign at 300 °C, where they differ by up to 0.14 eV, or 16% of its mean size."}}, "decomposition_in_the_gas": {"method": "Single points in Gaussian bases in our DFT code, on PBE0-D3(BJ) structures, for the single steps that a search with the learned potential OrbMol-v2 found likeliest. Saddles have transition-state theory's rates, and bonds that break without one a ceiling, from rejoining at every collision. The rates are for 10 Pa of the vapour in 100 Pa of N2, and are forward ones alone, so less is lost where the products rejoin. Surfaces, chains and routes of several steps aren't counted, and can be far faster. Against 5 measured rates of silanes' and aluminium alkyls' eliminations at high pressure, the rates were off by a mean factor of 18.1 in ωB97M-V, 19.8 in PBE0-D3(BJ) and 86.0 in r²SCAN-D4. As free-energy barriers, in ωB97M-V, 8 differences between them of over 0.2 eV (0.68 on average) were 29% off, and 100% had the right sign. So ωB97M-V missed our pass mark (tenfold, with differences under 50% off and 85% right in sign). No transition metal's rate was checked, nor the slowing at low pressure. These rates aren't in the simulation.", "Ru(chd)(CO)3": {"fastest_at_400_°C": "Ru(chd)(CO)3 → Ru(chd)(CO)2 + CO", "doubts": ["A cyclic diene can pass its hydrogens to the metal and on to another ligand, or lose them as H2, in several steps, which the total lacks."], "log10 of a ceiling on the calculated channels' forward rate per second at 200, 300 and 400 °C": {"ωB97M-V": [0.9, 4.0, 5.7], "PBE0-D3(BJ)": [-1.1, 2.3, 4.6], "r²SCAN-D4": [-1.6, 1.9, 4.3], "ωB97M(2)": [-0.6, 2.7, 4.9], "CCSD(T)": [0.6, 3.7, 5.6]}}, "HCOOH": {"fastest_at_400_°C": "HCOOH → H2O + CO", "log10 of the calculated channels' forward rate per second at 200, 300 and 400 °C": {"ωB97M-V": [-18.4, -13.1, -9.4], "PBE0-D3(BJ)": [-18.0, -12.8, -9.1], "r²SCAN-D4": [-16.7, -11.7, -8.2], "ωB97M(2)": [-18.3, -13.0, -9.3], "CCSD(T)": [-18.4, -13.1, -9.3]}}}}, "simulated_growth": {"about": "Simulated every 25 °C. Growth is the metal's atoms a nm² in the last cycle, and counts from 0.15. It's unlimited, as in chemical vapour deposition, if it's over 30 or if a dose of the precursor by itself still deposits over a quarter as much after 200 to 1,900 s of it, on the shared steps, which lack any traps or routes that this cycle's add. That deposit may then still be changing, by tenfold or more. What one reactant deposits otherwise is named at about that share, and etching is a net loss of the metal. Such rates assume an endless supply of gas. Self-limited growth needn't be saturated, since the cycle may clear the residues that stop a reactant by itself. A window is where growth is self-limited, the metal's share of the deposit is within 9 at.% of the film's, the precursor doesn't go on depositing with its residues, and no foreign solid is named. One is named only if it's favoured at the end of every dose (in unlimited growth, of the precursor's), among the elements and the incomplete set of compounds, nearly all binary, that were calculated. The face also has to hold over one atom a nm² of each of its foreign elements, even if only in whole ligands, so a solid may be favoured within a window too. Of several, the one that gains most for each of its atoms is named, though another may be more stable. All four functionals put every checked deposition from a halide, a carbonyl or RuO4 too far uphill, by about half of its enthalpy's mean size, so a lack of growth, or etching, may be false even where they agree.", "doubt": "The precursor's carbon has no sink in the model's main runs, so any that stays shuts the face, and limits the growth by assumption. A lack of deposition by the precursor alone, or a window's upper end, is therefore no sign that it's stable. In the other limit, if its carbon can also become graphite with no barrier, which may be too easy, the precursor alone first goes on depositing at 100 °C in rev-vdW-DF2. Only bare C atoms and chains become graphite, so any other fragments can jam the face, and delay that by over 100 K.", "rev-vdW-DF2": {"outcomes": {"50 to 75 °C": "no growth of Ru", "100 to 525 °C": "unlimited growth, with solid C favoured", "550 to 600 °C": "unlimited growth, with solid C favoured; the precursor by itself deposits more if its residues can form RuC (which is unstable to its elements at 300 °C, and so stands for an impure film)", "625 to 650 °C": "unlimited growth, with solid C favoured"}, "°C": [100, 200, 250, 300, 350, 400], "Ru in a cycle": [1.1, 43, 950, 14000, 110000, 120000], "Ru from the precursor alone, with no sink for its carbon": [0.81, 42, 960, 100000], "Ru from the precursor alone, if its residues can form solids, and its carbon graphite, with no barrier": [0.81, 42, 960, 11000, 76000, 130000, 120000], "still_changing_in_the_last_cycle": "250 to 275 °C", "C left in broken ligands by its first dose": [0, 0, 0, 0.075, 0.91, 4.7, 11], "at_75_°C_where_the_cycles_give_no_growth": {"left_on_each_nm2": {"CO*": 12, "O*": 10, "H*": 5.3}, "most_limiting_step": "CO* → CO(g), in the dose and purge of HCOOH. Its barrier on the bare face is 2.03 eV. Made ten times faster both ways, it raises the growth a few cycles later from 0.1 to 0.57, the most of 16 tried that pile up no residue. Over the last 20 of 200 more cycles the mean growth is 0.57 with that haste, and 0.1 without."}}, "r²SCAN+rVV10": {"outcomes": {"50 to 75 °C": "no growth of Ru", "100 °C": "unlimited growth", "125 to 575 °C": "unlimited growth, with solid C favoured", "600 to 650 °C": "unlimited growth, with solid C favoured; the precursor by itself deposits more if its residues can form RuC (which is unstable to its elements at 300 °C, and so stands for an impure film)"}, "°C": [100, 200, 250, 300, 350, 400], "Ru in a cycle": [0.3, 7.5, 190, 2600, 9500, 54000, 120000], "Ru from the precursor alone, with no sink for its carbon": [0.19, 6.9, 190, 2700, 5500, 12000, 57000], "Ru from the precursor alone, if its residues can form solids, and its carbon graphite, with no barrier": [0.19, 6.9, 190, 2800, 25000, 120000, 120000], "still_changing_in_the_last_cycle": "275 to 300 °C", "C left in broken ligands by its first dose": [0, 0, 0, 0.014, 0.17, 1.1, 3.9], "at_75_°C_where_the_cycles_give_no_growth": {"left_on_each_nm2": {"O*": 14, "H*": 13, "CO*": 12}, "most_limiting_step": "CO* → CO(g), in the dose and purge of HCOOH. Its barrier on the bare face is 2.22 eV. Made ten times faster both ways, it raises the growth a few cycles later from 0.066 to 0.24, the most of 16 tried that pile up no residue. Over the last 20 of 200 more cycles the mean growth is 0.24 with that haste, and 0.066 without."}}, "optB88-vdW": {"outcomes": {"50 °C": "no growth of Ru", "75 to 550 °C": "unlimited growth, with solid C favoured", "575 to 600 °C": "unlimited growth, with solid C favoured; the precursor by itself deposits more if its residues can form RuC (which is unstable to its elements at 300 °C, and so stands for an impure film)", "625 to 650 °C": "unlimited growth, with solid C favoured"}, "°C": [100, 200, 250, 300, 350, 400], "Ru in a cycle": [2.8, 100, 1900, 130000, 120000], "Ru from the precursor alone, with no sink for its carbon": [2.4, 100, 1900, 18000], "Ru from the precursor alone, if its residues can form solids, and its carbon graphite, with no barrier": [2.4, 100, 1900, 19000, 89000, 130000, 120000], "still_changing_in_the_last_cycle": "250 °C", "C left in broken ligands by its first dose": [0, 0, 0, 6.3, 15], "at_50_°C_where_the_cycles_give_no_growth": {"left_on_each_nm2": {"CO*": 12, "O*": 9.9, "H*": 3.9}, "most_limiting_step": "CO* → CO(g), in the dose and purge of HCOOH. Its barrier on the bare face is 1.99 eV. Made ten times faster both ways, it raises the growth a few cycles later from 0.023 to 0.12, the most of 17 tried that pile up no residue. Over the last 20 of 200 more cycles the mean growth is 0.12 with that haste, and 0.023 without."}}, "RPBE": {"°C": [100, 200, 250, 300, 350, 400], "Ru in a cycle": [900, 2900, 16000], "Ru from the precursor alone, with no sink for its carbon": [900, 2700, 450, 110], "Ru from the precursor alone, if its residues can form solids, and its carbon graphite, with no barrier": [900, 2900, 7600, 12000], "C left in broken ligands by its first dose": [0, 0, 0, 0, 0.017, 0.49], "at_75_°C_where_the_cycles_give_no_growth": {"most_limiting_step": "CO* → CO(g), in the dose and purge of Ru(chd)(CO)3. Its barrier on the bare face is 1.65 eV. Made ten times faster both ways, it raises the growth a few cycles later from 0.096 to 0.34, the most of 11 tried that pile up no residue. Over the last 20 of 200 more cycles the mean growth is 0.38 with that haste, and 0.096 without."}}, "rev-vdW-DF2, if every adsorbate crowds every other": {"50 to 75 °C": "no growth of Ru", "100 to 125 °C": "unlimited growth", "150 to 225 °C": "unlimited growth, with solid C favoured", "250 to 350 °C": "unlimited growth", "375 to 575 °C": "unlimited growth, with solid C favoured", "600 °C": "unlimited growth, with solid C favoured; the precursor by itself deposits more if its residues can form RuC (which is unstable to its elements at 300 °C, and so stands for an impure film)", "625 to 650 °C": "unlimited growth, with solid C favoured"}}, "one_simulated_cycle": {"about": "Cycle 25 of rev-vdW-DF2's simulation at 100 °C, on each nm². Only the largest amounts are given.", "doses": [{"dose": "Ru(chd)(CO)3", "gases_given_off_less_taken_up": {"CO(g)": 2.3, "H2(g)": 1.1, "Ru(chd)(CO)3(g)": -1.1, "C6H6(g)": 1.1, "CO2(g)": 0.81}, "left_after_its_purge": {"CO*": 12, "O*": 9.0, "H*": 3.6}}, {"dose": "HCOOH", "gases_given_off_less_taken_up": {"HCOOH(g)": -93, "H2(g)": 87, "CO2(g)": 86, "CO(g)": 6.8, "H2O(g)": 5.9}, "left_after_its_purge": {"CO*": 12, "O*": 9.8, "H*": 3.7}}]}, "simulated_window_up_to_400_°C": {"rev-vdW-DF2": "none", "r²SCAN+rVV10": "none", "optB88-vdW": "none", "RPBE": "none", "agreement": "No functional has one.", "rev-vdW-DF2, if every adsorbate crowds every other": "none"}}